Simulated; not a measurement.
{"formula": "Li3PuSe3", "space_group": "R-3", "property": "magnetic ground state among collinear orders", "method": {"name": "r²SCAN", "program": "dft", "known_error": "On compounds of Ce, Yb and the actinides in our tests, it told rightly whether a magnet has a net moment or is an antiferromagnet in 29 of 41, and gave moments to 30 of 43 that have no magnetic order."}, "notes": ["The moments are spins alone, and a site's is that within a sphere whose radius is about 0.4 of its atom's shortest bond.", "The values with spin–orbit coupling rest on a further run, with no atom moved and the spins started along c. All the others leave it out. A small change in an actinide's spin doesn't show that the coupling matters little.", "A partly filled 5f shell has several states in r²SCAN, and a calculation can end in one that is up to 0.1 eV per atom above the lowest, with another gap and another ranking of the magnetic orders.", "The moments on plutonium are the spins alone, without the orbital moment, which opposes the spin and is usually as large or larger. The real moments on plutonium, and their order, may be quite different, or they may vanish. With five 5f electrons plutonium's real moment is about 1 μB at most, and with six it is zero, so a larger spin here doesn't mean a larger real moment.", "r²SCAN puts the filled 5f levels of plutonium too high and the empty ones too low, so the real gap may be much wider than r²SCAN's.", "With spin–orbit coupling a gap in r²SCAN is usually too narrow, so it needn't be nearer the real one than the gap without."], "caution": "Some of these results are doubtful; see the notes after them.", "values": {"magnetic_order": "antiferromagnetic", "kind_of_order_is_decided_in_this_method": true, "net_moment_μB_per_formula_unit": 0.0, "site_moments_μB": {"Pu": [4.82, -4.82], "Se": [0.04, -0.04, 0.0]}, "with_spin_orbit": {"sizes_of_spin_moments_μB": {"Pu": 4.65}}, "without_it_on_the_same_k_points": {"sizes_of_spin_moments_μB": {"Pu": 4.82}}, "list_of_orders_from_another_structure_or_filling": [{"order": "the ground state's order (spins opposed in 2/3 of the Pu–Pu pairs at 4.25 Å and all at 6.83 Å)", "energy_meV_per_magnetic_atom": -140}, {"order": "spins opposed in 2/3 of the Pu–Pu pairs at 4.25 Å and none at 6.83 Å", "energy_meV_per_magnetic_atom": -140}, {"order": "spins opposed in 1/3 of the Pu–Pu pairs at 4.25 Å and none at 6.83 Å", "energy_meV_per_magnetic_atom": -133}, {"order": "spins opposed in 1/3 of the Pu–Pu pairs at 4.25 Å and all at 6.83 Å", "energy_meV_per_magnetic_atom": -133}, {"order": "parallel spins", "energy_meV_per_magnetic_atom": 0}, {"order": "spins opposed in all of the Pu–Pu pairs at 4.25 Å and none at 6.83 Å", "energy_meV_per_magnetic_atom": 142}]}, "structure": {"cell": {"a": 7.39, "c": 20.487}, "sites": [["Li", "18f", 0.0086, 0.309, 0.1219], ["Pu", "6c", 0, 0, 0.3338], ["Se", "18f", 0.0037, 0.3609, 0.9157]], "relaxed_in": "r²SCAN", "starting_structure": "a calculated one from the Alexandria database"}, "ground_state": {"method": "r²SCAN", "program": "dft", "energy_above_hull_meV_per_atom": 16}, "notes_on_the_results": {"notes": ["By their coarse meshes of k-points, the list's energies can be several meV off.", "Spins are opposed in 2/3 of the Pu–Pu pairs at 4.27 Å. The spins form alternating (011) layers, 2.0 Å apart.", "This is the lowest state found from eight collinear starts. The list's distances and energies, per Pu, are from rougher runs with fewer k-points, on the structure to which parallel spins first relaxed. With the two compared states relaxed and with the full k-points, this state lies 1.3 meV per Pu below parallel spins. The list leaves out further states, from +2.3 up. In the list, the states at 0 and +142 are metals.", "Parallel spins gain 144 meV per Pu by a distortion that changes the crystal's symmetry, to which an opposed order led, and the comparison allows for that. Much of that gain may come from another filling of the f orbitals, and not from the atoms' moves.", "In its magnetic order, a distortion strains the crystal by up to 0.4%, which is averaged out in the structure that is given.", "The list is from before parallel spins gained 144 meV per Pu, so its differences hold much of that gain, and aren't couplings of the spins.", "The ground state's band edges weren't searched for again with spin–orbit coupling, so its gap with that may be too wide."]}}